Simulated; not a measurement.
{"formula": "CdZnO2", "space_group": "Pna2_1", "property": "self-trapping of a carrier as a small polaron", "of": {"carrier": "electron"}, "method": {"name": "r²SCAN supercell at one k-point, searched from several distortions in PBEsol, with the carrier's self-interaction avoided by taking its energy from an orbital of the distorted, neutral cell and its forces from a run with a twentieth of it", "program": "VASP 6.6.1, with our DFT code for the permittivities", "known_error": "In 34 cases in oxides and halides, of which only three were free holes, it agreed with measurement on whether a carrier traps itself."}, "notes": ["A starting distortion around a single atom was calculated for Cd and Zn, and for no other element.", "The remaining notes are on the crystal's structure and ground state.", "The gap of an oxide of Zn, Cd, In or tetravalent Sn in r²SCAN is often half the real one."], "caution": "The crystal's structure or ground state is in some doubt; see the notes after the results.", "structure": {"cell": {"a": 5.896, "b": 6.891, "c": 5.452}, "sites": [["Cd", "4a", 0.0898, 0.1229, 0], ["Zn", "4a", 0.0765, 0.6266, 0.0028], ["O", "4a", 0.0614, 0.6076, 0.3634], ["O", "4a", 0.1004, 0.1423, 0.4069]], "relaxed_in": "r²SCAN", "starting_structure": "a calculated one from the Alexandria database"}, "values": {"trapping_energy_eV": 0.0}, "ground_state": {"method": "r²SCAN", "program": "our DFT code", "energy_above_hull_meV_per_atom": 41, "magnetic_order": "none"}, "notes_on_the_results": {"notes": ["The supercell has 64 atoms, and its images lie 10.6 Å apart. In that cell, at one mean-value k-point, away from Γ, VASP relaxed three starting distortions with PBEsol, in which none bound the electron, and then the likeliest of them with r²SCAN. In r²SCAN, at that k-point, the undistorted cell's lowest empty orbital is 58% on O, 26% on Cd and 16% on Zn, counting only what lies within spheres about the atoms, which would miss much of it if it is s-like.", "No self-trapped electron was found. From the likeliest starting structure it spread too far to count as localised in both functionals, even when the forces that it exerts on the atoms were artificially increased. So the trapping energy is given as 0. A large polaron, wider than the cell, isn't ruled out.", "The remaining notes are on the crystal's structure and ground state.", "Learned potentials relaxed some other structures of this formula and put them higher, and DFT didn't calculate them, so one may still be lower."]}, "run_times": {"this_property": ["Our DFT code, r²SCAN single point (16 atoms, 48 k-points): 11 s on 4 vCPUs (AMD EPYC).", "Our DFT code, r²SCAN DFPT permittivity and Born charges with their ground state (16 atoms, 32 k-points): 2.6 min on 16 vCPUs (AMD EPYC).", "Our DFT code, r²SCAN DFPT Γ-point phonons with their ground state (16 atoms, 32 k-points): 14 min on 16 vCPUs (AMD EPYC)."]}}